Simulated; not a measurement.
{"formula": "Sn5PTe4", "space_group": "Imm2", "property": "plasma frequency and Fermi velocity", "method": {"name": "r²SCAN+rVV10", "program": "The DFT code and BoltzTraP2 26.3.1", "known_error": "In our tests on 28 metals, its plasma frequencies missed the measured ones by 13% in the median and were mostly too high, most of all in the magnets Fe and FeSn, at 1.7 and 2.6 times the measured."}, "notes": ["BoltzTraP2 interpolated the bands from 850 irreducible k-points. The sums over the Fermi surface are at 300 K, without spin–orbit coupling. The plasma frequency is Drude's, unscreened. All electrons are taken to have one mean free path λ, which isn't calculated. Correlations that make electrons heavier are left out."], "values": {"plasma_frequency_eV": 3.37, "rms_fermi_velocity_1e5_m_per_s": 6.15, "resistivity_times_mean_free_path_1e-16_ohm_m2": 28.4, "lowest_plasma_frequency_eV": 3.23, "highest_plasma_frequency_eV": 3.56, "resistivity_times_mean_free_path_along_best_axis_1e-16_ohm_m2": 25.0, "resistivity_times_mean_free_path_along_worst_axis_1e-16_ohm_m2": 30.8}, "structure": {"cell": {"a": 4.296, "b": 31.013, "c": 4.489}, "sites": [["Sn", "2a", 0, 0, 0], ["Sn", "4d", 0, 0.2017, 0.0894], ["Sn", "4d", 0, 0.413, 0.0739], ["P", "2b", 0, 0.5, 0.1174], ["Te", "4d", 0, 0.0992, 0.1032], ["Te", "4d", 0, 0.3019, 0.1003]], "relaxed_in": "r²SCAN+rVV10", "starting_structure": "a calculated one from the Alexandria database"}, "ground_state": {"method": "r²SCAN+rVV10", "program": "dft", "energy_above_hull_meV_per_atom": 59, "magnetic_order": "none"}, "notes_on_the_results": {"notes": ["The plasma frequency is 3.56 eV along a, 3.31 along c and 3.23 along b, with a root mean square of 3.37. On their own k-mesh, these sums have 0.34 states per eV and atom at the Fermi level.", "The resistivity times λ is 25.0 × 10⁻¹⁶ Ω m² along a, 30.1 along c and 30.8 along b, with a harmonic mean of 28.4."]}, "run_times": {"this_property": ["r²SCAN+rVV10 single point with band energies, 7 runs (10 atoms, 192 k-points): from 12 s (bands at 57 k-points) to 64 s (bands at 850 k-points) on 16 vCPUs (AMD EPYC), summing to 4.6 min.", "BoltzTraP2, band interpolation and Boltzmann transport, 4 runs (10 atoms, 5 bands): from 4 s (57 irreducible k-points) to 8 s (850 irreducible k-points) on 4 vCPUs (AMD EPYC), summing to 22 s.", "Together these used 75 vCPU-minutes."]}}